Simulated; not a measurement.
{"formula": "Ti2Ni9Al", "space_group": "P4/mmm", "property": "orbital make-up of the electronic states", "method": {"name": "r²SCAN, with Löwdin's projections of the states", "program": "our DFT code", "known_error": "In our tests on 61 crystals, our DFT code and VASP agreed within 0.05 eV on a centre and 1 point on a share nine times in ten, but another choice of orbitals often changes a share by 10 to 60% of itself, and typically moves a centre by 0.1 eV, or by 0.3 for an early metal's d and 0.7 for a metal's p."}, "notes": ["Our DFT code projects the states on free atoms' orbitals, made orthogonal by Löwdin's method, and our own script averages over energy, so counts and shares are approximate.", "A shell's centre is the mean energy of the middle 80% of its filled states, over all its element's atoms, and its marks are the means around their 10% and 90% points. Its count includes its share of the bonds, so a formally empty shell has one too.", "Energies are from the Fermi level, and states are counted down to −12 eV, or −17 for Ti 3d and Al 3p. A shell may have gaps between its marks, so its centre is a mean and needn't be a level. Weight in a distant band can pull a mark far out, and the centre too.", "Densities of states are of both spins, and are converged to about 5%, except beside narrow peaks and in dips. Those at the Fermi level are averaged over about 0.1 eV, so beside a steep edge they take in its tail.", "The rest of the states lies in shells that aren't named, such as most elements' outer s, or in no orbital, as between the atoms. Most metals' empty p shells aren't projected on, so their neighbours' counts and shares take in part of that weight."], "caution": "The crystal's structure or ground state is in some doubt; see the notes after the results.", "structure": {"cell": {"a": 3.561, "c": 10.622}, "sites": [["Ti", "2g", 0, 0, 0.3296], ["Ni", "1c", 0.5, 0.5, 0], ["Ni", "2e", 0, 0.5, 0.5], ["Ni", "2h", 0.5, 0.5, 0.3318], ["Ni", "4i", 0, 0.5, 0.1641], ["Al", "1a", 0, 0, 0]], "relaxed_in": "r²SCAN", "starting_structure": "a calculated one from the Alexandria database"}, "values": {"filled_shells": {"Ti 3d": {"electrons_per_atom": 3.0, "centre_eV": -2.76, "lower_mark_eV": -4.6, "upper_mark_eV": -0.9}, "Ni 3d": {"electrons_per_atom": 8.9, "centre_eV": -2.06, "lower_mark_eV": -3.8, "upper_mark_eV": -0.7}, "Al 3p": {"electrons_per_atom": 2.5, "centre_eV": -4.3, "lower_mark_eV": -7.1, "upper_mark_eV": -1.6}}, "states_at_the_fermi_level_per_eV_per_atom": 0.43, "mean_states_per_eV_per_atom_in_ranges_from_the_fermi_level": {"−1.5 to 0 eV": 1.73, "−0.3 to 0 eV": 0.84, "0 to 0.3 eV": 0.23, "0 to 1.5 eV": 0.75}, "shares_at_the_fermi_level_percent": {"Ni 3d": 88, "Ti 3d": 4, "Al 3p": 1, "the rest": 6}, "states_at_the_fermi_level_per_eV_per_atom_of_its_element": {"Ti 3d": 0.11, "Ni 3d": 0.51, "Al 3p": 0.061}}, "ground_state": {"method": "r²SCAN", "program": "our DFT code", "energy_above_hull_meV_per_atom": 1, "magnetic_order": "ferromagnetic", "kind_of_order_is_decided_in_this_method": false}, "notes_on_the_results": {"notes": ["Within 1.5 eV of the Fermi level the density of states, per eV and atom and averaged over about 0.1 eV, is highest (2.84) at −1.25 eV. Within 1.5 eV of the Fermi level it is lowest (0.11) at +0.35 eV.", "The remaining notes are on the crystal's structure and ground state.", "The magnetic order is undecided, since the lowest states are too close to rank with confidence. DFT often gives a metal weak moments that the real one lacks, so this one's may not be real."]}, "run_times": {"this_property": ["Our DFT code, r²SCAN single point with density of states (12 atoms, 400 k-points, 2,268-point k-mesh for the density of states, spin-polarised): 57 s on 16 vCPUs (AMD EPYC)."]}}